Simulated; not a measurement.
{"series": "Core levels after adsorption of RuCp2 on hydroxylated SiO₂", "what_changes": "its form and face", "about": "These values are gathered from the members' own records, and the series may have further members that aren't given here. A pair of members is compared in the methods that have both. The methods disagree on it if two put it in opposite orders, each by more than any stated margin, and it's otherwise too close to tell if one is within that margin. Signs are counted likewise. A percentage is null where the mean size is within the margin. Agreement between methods doesn't show that they're right.", "quantities": [{"quantity": "Ru 3d5/2 binding energy from the clean face's vacuum level, in eV", "methods_and_checks": ["Plane-wave PAW DFT in VASP 6.6.1, as the difference of total energies with and without a core hole, corrected on a surface for the hole's periodic images. Each functional takes the same structure, which r²SCAN+rVV10 in our DFT code relaxed, mostly from a learned potential's proposal. Each element's binding energies are tied to one measured line, so the functionals' agreement on their size shows little, and it's their changes between members that test them. The runs have a frozen core, and on our test molecules r²SCAN's 2p shifts of Al, Si, P and S were on average 6 to 7% larger than all-electron PySCF's, by up to 0.6 eV, and some metals' were off by as large a share or more. A small shift whose initial- and final-state parts nearly cancel can be off by a larger one. A member with unlike atoms of an element gives the sort that its note names. Unless the quantity names an element, that atom can be of another element from one member to the next, as the one that binds comes first. Outside metals each face has its own zero, its vacuum level, so a change of binding energy between faces includes that of their potentials, and spectra wouldn't show it as it stands. Members can differ in their site and coverage, and their own records have the known errors."], "members": [{"member": "α-cristobalite SiO₂(101) with 4.9 single silanols per nm²", "note": "3d5/2 of Ru in RuCp2 (which has no bond to the surface), bonded to 10 C; its sort is unchecked against measurements", "r²SCAN": 285.95, "HSE06": 285.94, "PBEsol": 285.87}, {"member": "amorphous SiO₂ with 4.1 OH per nm²", "note": "3d5/2 of Ru in RuCp2 (which has no bond to the surface), bonded to 10 C; its sort is unchecked against measurements", "r²SCAN": 286.03, "HSE06": 286.02, "PBEsol": 285.95}], "agreement": {"margin": 0.1, "all methods": {"on_each_member's_sign": {"agree": 2, "disagree": 0}, "on_each_pair's_order": {"agree": 0, "disagree": 0, "too_close_to_tell": 1}}, "HSE06 against r²SCAN": {"on_each_member's_sign": {"agree": 2, "disagree": 0}, "on_each_pair's_order": {"agree": 0, "disagree": 0, "too_close_to_tell": 1}, "mean_difference": -0.01, "mean_absolute_difference_as_percent_of_the_mean_size": 0.0, "mean_absolute_difference_in_changes_between_members_as_percent_of_their_mean_size": null}, "PBEsol against r²SCAN": {"on_each_member's_sign": {"agree": 2, "disagree": 0}, "on_each_pair's_order": {"agree": 0, "disagree": 0, "too_close_to_tell": 1}, "mean_difference": -0.08, "mean_absolute_difference_as_percent_of_the_mean_size": 0.0, "mean_absolute_difference_in_changes_between_members_as_percent_of_their_mean_size": null}}}, {"quantity": "shift from free RuCp2's Ru bonded to 10 C, in eV", "methods_and_checks": ["Plane-wave PAW DFT in VASP 6.6.1, as the difference of total energies with and without a core hole, corrected on a surface for the hole's periodic images. Each functional takes the same structure, which r²SCAN+rVV10 in our DFT code relaxed, mostly from a learned potential's proposal. Each element's binding energies are tied to one measured line, so the functionals' agreement on their size shows little, and it's their changes between members that test them. The runs have a frozen core, and on our test molecules r²SCAN's 2p shifts of Al, Si, P and S were on average 6 to 7% larger than all-electron PySCF's, by up to 0.6 eV, and some metals' were off by as large a share or more. A small shift whose initial- and final-state parts nearly cancel can be off by a larger one. A member with unlike atoms of an element gives the sort that its note names. Unless the quantity names an element, that atom can be of another element from one member to the next, as the one that binds comes first. Outside metals each face has its own zero, its vacuum level, so a change of binding energy between faces includes that of their potentials, and spectra wouldn't show it as it stands. Members can differ in their site and coverage, and their own records have the known errors."], "members": [{"member": "α-cristobalite SiO₂(101) with 4.9 single silanols per nm²", "note": "3d5/2 of Ru in RuCp2 (which has no bond to the surface), bonded to 10 C; counted from free RuCp2's Ru bonded to 10 C; its sort is unchecked against measurements", "r²SCAN": 0.18, "HSE06": 0.17, "PBEsol": 0.15}, {"member": "amorphous SiO₂ with 4.1 OH per nm²", "note": "3d5/2 of Ru in RuCp2 (which has no bond to the surface), bonded to 10 C; counted from free RuCp2's Ru bonded to 10 C; its sort is unchecked against measurements", "r²SCAN": 0.27, "HSE06": 0.26, "PBEsol": 0.24}], "agreement": {"margin": 0.1, "all methods": {"on_each_member's_sign": {"agree": 2, "disagree": 0}, "on_each_pair's_order": {"agree": 0, "disagree": 0, "too_close_to_tell": 1}}, "HSE06 against r²SCAN": {"on_each_member's_sign": {"agree": 2, "disagree": 0}, "on_each_pair's_order": {"agree": 0, "disagree": 0, "too_close_to_tell": 1}, "mean_difference": -0.01, "mean_absolute_difference_as_percent_of_the_mean_size": 4.4, "mean_absolute_difference_in_changes_between_members_as_percent_of_their_mean_size": null}, "PBEsol against r²SCAN": {"on_each_member's_sign": {"agree": 2, "disagree": 0}, "on_each_pair's_order": {"agree": 0, "disagree": 0, "too_close_to_tell": 1}, "mean_difference": -0.03, "mean_absolute_difference_as_percent_of_the_mean_size": 13.3, "mean_absolute_difference_in_changes_between_members_as_percent_of_their_mean_size": null}}}, {"quantity": "C 1s binding energy from the clean face's vacuum level, in eV", "methods_and_checks": ["Plane-wave PAW DFT in VASP 6.6.1, as the difference of total energies with and without a core hole, corrected on a surface for the hole's periodic images. Each functional takes the same structure, which r²SCAN+rVV10 in our DFT code relaxed, mostly from a learned potential's proposal. Each element's binding energies are tied to one measured line, so the functionals' agreement on their size shows little, and it's their changes between members that test them. The runs have a frozen core, and on our test molecules r²SCAN's 2p shifts of Al, Si, P and S were on average 6 to 7% larger than all-electron PySCF's, by up to 0.6 eV, and some metals' were off by as large a share or more. A small shift whose initial- and final-state parts nearly cancel can be off by a larger one. A member with unlike atoms of an element gives the sort that its note names. Unless the quantity names an element, that atom can be of another element from one member to the next, as the one that binds comes first. Outside metals each face has its own zero, its vacuum level, so a change of binding energy between faces includes that of their potentials, and spectra wouldn't show it as it stands. Members can differ in their site and coverage, and their own records have the known errors."], "members": [{"member": "α-cristobalite SiO₂(101) with 4.9 single silanols per nm²", "note": "1s of C in RuCp2 (which has no bond to the surface), bonded to H, 2 C and Ru; its sort is unchecked against measurements", "r²SCAN": 290.22, "HSE06": 290.29, "PBEsol": 290.32}, {"member": "amorphous SiO₂ with 4.1 OH per nm²", "note": "1s of C in RuCp2 (which has no bond to the surface), bonded to H, 2 C and Ru; its sort is unchecked against measurements", "r²SCAN": 290.28, "HSE06": 290.36, "PBEsol": 290.38}], "agreement": {"margin": 0.1, "all methods": {"on_each_member's_sign": {"agree": 2, "disagree": 0}, "on_each_pair's_order": {"agree": 0, "disagree": 0, "too_close_to_tell": 1}}, "HSE06 against r²SCAN": {"on_each_member's_sign": {"agree": 2, "disagree": 0}, "on_each_pair's_order": {"agree": 0, "disagree": 0, "too_close_to_tell": 1}, "mean_difference": 0.075, "mean_absolute_difference_as_percent_of_the_mean_size": 0.0, "mean_absolute_difference_in_changes_between_members_as_percent_of_their_mean_size": null}, "PBEsol against r²SCAN": {"on_each_member's_sign": {"agree": 2, "disagree": 0}, "on_each_pair's_order": {"agree": 0, "disagree": 0, "too_close_to_tell": 1}, "mean_difference": 0.1, "mean_absolute_difference_as_percent_of_the_mean_size": 0.0, "mean_absolute_difference_in_changes_between_members_as_percent_of_their_mean_size": null}}}, {"quantity": "shift from free RuCp2's C bonded to H, 2 C and Ru, in eV", "methods_and_checks": ["Plane-wave PAW DFT in VASP 6.6.1, as the difference of total energies with and without a core hole, corrected on a surface for the hole's periodic images. Each functional takes the same structure, which r²SCAN+rVV10 in our DFT code relaxed, mostly from a learned potential's proposal. Each element's binding energies are tied to one measured line, so the functionals' agreement on their size shows little, and it's their changes between members that test them. The runs have a frozen core, and on our test molecules r²SCAN's 2p shifts of Al, Si, P and S were on average 6 to 7% larger than all-electron PySCF's, by up to 0.6 eV, and some metals' were off by as large a share or more. A small shift whose initial- and final-state parts nearly cancel can be off by a larger one. A member with unlike atoms of an element gives the sort that its note names. Unless the quantity names an element, that atom can be of another element from one member to the next, as the one that binds comes first. Outside metals each face has its own zero, its vacuum level, so a change of binding energy between faces includes that of their potentials, and spectra wouldn't show it as it stands. Members can differ in their site and coverage, and their own records have the known errors."], "members": [{"member": "α-cristobalite SiO₂(101) with 4.9 single silanols per nm²", "note": "1s of C in RuCp2 (which has no bond to the surface), bonded to H, 2 C and Ru; counted from free RuCp2's C bonded to H, 2 C and Ru; its sort is unchecked against measurements", "r²SCAN": 0.14, "HSE06": 0.12, "PBEsol": 0.11}, {"member": "amorphous SiO₂ with 4.1 OH per nm²", "note": "1s of C in RuCp2 (which has no bond to the surface), bonded to H, 2 C and Ru; counted from free RuCp2's C bonded to H, 2 C and Ru; its sort is unchecked against measurements", "r²SCAN": 0.2, "HSE06": 0.19, "PBEsol": 0.16}], "agreement": {"margin": 0.1, "all methods": {"on_each_member's_sign": {"agree": 2, "disagree": 0}, "on_each_pair's_order": {"agree": 0, "disagree": 0, "too_close_to_tell": 1}}, "HSE06 against r²SCAN": {"on_each_member's_sign": {"agree": 2, "disagree": 0}, "on_each_pair's_order": {"agree": 0, "disagree": 0, "too_close_to_tell": 1}, "mean_difference": -0.015, "mean_absolute_difference_as_percent_of_the_mean_size": 8.8, "mean_absolute_difference_in_changes_between_members_as_percent_of_their_mean_size": null}, "PBEsol against r²SCAN": {"on_each_member's_sign": {"agree": 2, "disagree": 0}, "on_each_pair's_order": {"agree": 0, "disagree": 0, "too_close_to_tell": 1}, "mean_difference": -0.035, "mean_absolute_difference_as_percent_of_the_mean_size": 20.6, "mean_absolute_difference_in_changes_between_members_as_percent_of_their_mean_size": null}}}]}